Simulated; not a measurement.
{"formula": "Sc3OsZn2", "space_group": "Cmmm", "property": "optical response and colour of a metal", "method": {"name": "r²SCAN", "program": "dft", "known_error": "In our tests on 21 metals, its reflectance near 633 nm missed the measured one by 4 percentage points in the median, but by 19 to 28 in copper, TiN and AuAl₂, and in an earlier test by 38 in VN."}, "notes": ["The spectrum is that of independent particles, without local fields or spin–orbit coupling. The free electrons' damping isn't calculated, but taken as 0.1 eV. The transitions between bands are smeared by 0.1 eV, and their lifetimes, which would smooth peaks and dips, are left out.", "A reflectance is a flat surface's at normal incidence, and the colour is that of its mirror reflection in daylight. They and ε are means over polarisations. The film is free-standing and has that mean ε, and the sunlight is AM1.5G. The sphere is far smaller than the wavelength, and a value for a range is a mean over photon energy. The dip is the lowest clear local minimum from 390 to 750 nm, and its place is only rough.", "The lowest plasmon is taken as the first energy at which ε₁ rises through zero with an ε₂ under 2, or under 5 if that zero is sharp. The strongest peak of energy loss can lie far higher. Over 8 eV ε₁ often grazes zero, so the plasmon can be many eV wide, and another zero could have counted. Its energy hasn't been tested against measurement."], "values": {"unscreened_plasma_energy_of_free_electrons_eV": 3.48, "least_unscreened_plasma_energy_over_polarisations_eV": 2.65, "polarisation_of_plasmon_and_onset": "along c", "lowest_plasmon_eV": 13.55, "interband_onset_eV": null, "reflectance_percent": {"450 nm": 49, "550 nm": 51, "633 nm": 46, "650 nm": 44}, "permittivity_at_633_nm": {"ε1": 12, "ε2": 17}, "dip_in_reflectance": {"wavelength_nm": 390, "reflectance_percent": 46}, "interband_ε2": {"0.5 eV": 79, "0.75 eV": 30, "1 eV": 16, "1.25 eV": 8.3, "1.5 eV": 9.2, "2 eV": 18, "3 eV": 14, "5 eV": 9.6}, "colour_CIELAB": {"L*": 76, "a*": -3, "b*": 1, "C*": 3}, "sunlight_absorbed_by_an_opaque_piece_percent": 48, "daylight_through_a_10_nm_film_percent": 22, "width_of_hyperbolic_range_eV": 0.0, "absorption_of_a_small_sphere_in_water_um2_per_um3": {"400 to 700 nm": 12, "700 to 1350 nm": 8.6}, "mean_interband_ε2_from_800_to_2500_nm": 23}, "structure": {"cell": {"a": 4.657, "b": 13.902, "c": 3.292}, "sites": [["Sc", "2a", 0, 0, 0], ["Sc", "4i", 0, 0.3428, 0], ["Os", "2c", 0.5, 0, 0.5], ["Zn", "4j", 0, 0.1668, 0.5]], "relaxed_in": "r²SCAN", "starting_structure": "a calculated one from the Alexandria database"}, "ground_state": {"method": "r²SCAN", "program": "dft", "energy_above_hull_meV_per_atom": 0, "magnetic_order": "none"}, "notes_on_the_results": {"notes": ["The free electrons' plasma energy is 3.48 eV (3.6 along a, 2.7 along b and 4.0 along c). The plasmon is given for light polarised along c, where the crystal conducts best. That polarisation's ε₁ first rises through zero at 1.21 eV, but with an ε₂ of 6.0 that is too damped to count as a plasmon. The lowest zero that is sharp, or has little loss, is the plasmon at 13.55 eV.", "Up to 8 eV, the mean ε₂ of the transitions between bands has a local peak of 21 at 2.2 eV. For light polarised along c, the ε₂ of the transitions between bands is already over 1 at 0.3 eV, the lowest energy that is looked at, so no onset is given. A clear window, in which it stays under 1 just above the plasmon, is looked for only where the plasmon lies under 5 eV.", "At 633 nm, depending on the polarisation, it reflects 42% along a, 47% along b and 48% along c, a contrast of 7 points by the unrounded values.", "Between 0.5 and 5 eV, a small sphere of it in water absorbs with its most prominent peak at 1.36 eV, where its cross-section for each volume is 12 μm² per μm³ and ε is −4.7 + 7.2i for the polarisation that absorbs most. By 5 eV that cross-section has risen further, to 56. The sphere's plasmon needs ε₁ near −3.5 and a small ε₂.", "From 3.95 eV to 4.40 eV, ε₁ is negative for one polarisation and positive for another, and that is the widest of several such stretches. But to count as hyperbolic it has to be larger in size than ε₂ in both, and no such range is 0.05 eV wide. Within that stretch it comes nearest at 4.12 eV, where ε is −0.96 + 12i along a, −1.3 + 15i along b and 1.0 + 12i along c."]}, "run_times": {"this_property": ["r²SCAN single point with independent-particle optics (6 atoms, 560 k-points, 140-point k-mesh for the optics, 90 bands, k·p interpolation between the k-points): 59 s on 4 vCPUs (Intel Xeon)."]}}